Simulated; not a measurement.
{"formula": "K4PaTa3O12", "space_group": "Im-3m", "property": "band gap", "method": {"name": "HSE06, without phonons or spin–orbit coupling, but for the values that name the coupling", "program": "dft", "known_error": "In our three tests on gaps that end in an empty f level, HSE06 without spin–orbit coupling lay 0 to 1.1 eV above the measured optical gap."}, "notes": ["Whether the gap is direct is left open, since the calculated cell is nearly 4 copies of a smaller one, whose bands it folds together.", "The change that spin–orbit coupling makes to the gap is from HSE06 made self-consistent with it.", "The remaining notes are on the crystal's structure and ground state.", "Few compounds of Pa have been made, so a missing competing phase is likelier than usual."], "structure": {"cell": {"a": 8.171}, "sites": [["K", "8c", 0.25, 0.25, 0.25], ["Pa", "2a", 0, 0, 0], ["Ta", "6b", 0, 0.5, 0.5], ["O", "12d", 0.25, 0, 0.5], ["O", "12e", 0.2618, 0, 0]], "relaxed_in": "r²SCAN", "starting_structure": "a calculated one from the Alexandria database"}, "values": {"band_gap_eV": 4.14, "gap_type": null, "least_direct_gap_eV": null, "band_gap_with_spin_orbit_eV": 4.0}, "ground_state": {"method": "r²SCAN", "program": "dft", "energy_above_hull_meV_per_atom": 33, "band_gap_eV": 3.19, "band_gap_with_spin_orbit_eV": 3.03, "magnetic_order": "none"}, "run_times": {"this_property": ["HSE06 single point with band energies, 2 runs (20 atoms, 3×3×3 k-mesh): 53 s (bands at 2 k-points) and 73 s (bands at 3 k-points) on 16 vCPUs (Intel Xeon).", "HSE06+SOC single point with band energies (20 atoms, 3×3×3 k-mesh, bands at 2 k-points): 3.2 min on 32 vCPUs (Intel Xeon).", "Together these used 2.2 vCPU-hours."]}}